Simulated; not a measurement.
{"formula": "Pr9Ga4", "space_group": "I4/m", "property": "plasma frequency and Fermi velocity", "method": {"name": "r²SCAN", "program": "Our DFT code and BoltzTraP2 26.3.1", "known_error": "In our tests on 28 metals, its plasma frequencies missed the measured ones by 13% in the median and were mostly too high, most of all in the magnets Fe and FeSn, at 1.7 and 2.6 times the measured."}, "notes": ["BoltzTraP2 interpolated the bands from 214 irreducible k-points. The sums over the Fermi surface are at 300 K, without spin–orbit coupling. The plasma frequency is Drude's, unscreened. All electrons are taken to have one mean free path λ, which isn't calculated. Correlations that make electrons heavier are left out.", "The remaining notes are on the crystal's structure and ground state.", "Pr is calculated as trivalent, with its 4f electrons held in the core, so their moment and levels are left out. Its PAW file is pslibrary's, regenerated with an added f projector that was set by agreement with VASP."], "values": {"plasma_frequency_eV": 1.89, "rms_fermi_velocity_1e5_m_per_s": 2.29, "resistivity_times_mean_free_path_1e-16_ohm_m2": 33.9, "lowest_plasma_frequency_eV": 1.6, "highest_plasma_frequency_eV": 2.02, "resistivity_times_mean_free_path_along_best_axis_1e-16_ohm_m2": 30.7, "resistivity_times_mean_free_path_along_worst_axis_1e-16_ohm_m2": 42.8}, "structure": {"cell": {"a": 12.21, "c": 5.225}, "sites": [["Pr", "2a", 0, 0, 0], ["Pr", "8h", 0.0928, 0.3698, 0], ["Pr", "8h", 0.3149, 0.6141, 0], ["Ga", "8h", 0.1137, 0.7695, 0]], "relaxed_in": "r²SCAN", "starting_structure": "a calculated one from the Materials Project"}, "ground_state": {"method": "r²SCAN", "program": "our DFT code", "energy_above_hull_meV_per_atom": 4, "magnetic_order_without_4f_moments": "none"}, "notes_on_the_results": {"notes": ["The plasma frequency is 2.02 eV in the ab plane and 1.60 along c, with a root mean square of 1.89. On their own k-mesh, these sums have 0.78 states per eV and atom at the Fermi level.", "The resistivity times λ is 30.7 × 10⁻¹⁶ Ω m² in the ab plane and 42.8 along c, with a harmonic mean of 33.9."]}, "run_times": {"this_property": ["Our DFT code, r²SCAN single point with band energies, 5 runs (13 atoms, 160 k-points): from 14 s (bands at 34 k-points) to 33 s (bands at 320 k-points) on 16 vCPUs (AMD EPYC), summing to 1.9 min.", "BoltzTraP2, band interpolation and Boltzmann transport, 3 runs (13 atoms, 7 bands): from 2 s (96 irreducible k-points) to 3 s (214 irreducible k-points) on 4 vCPUs (Intel Xeon), summing to 8 s.", "Together these used 31 vCPU-minutes."]}}